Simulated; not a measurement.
{"formula": "Tl2WO4", "space_group": "P-3m1", "property": "infrared spectrum", "method": {"name": "r²SCAN, from the harmonic vibrations at Γ and the Born charges", "program": "dft", "known_error": "In our tests of r²SCAN on 200 measured infrared and Raman lines of 41 crystals, half of the frequencies were within 1.6% and nine in ten within 7%, soft ones worst, but no intensity was compared with a measurement."}, "notes": ["By symmetry, the optical modes are 5A1g + 6Eg, seen in Raman spectra alone; 6A2u + 7Eu, seen in infrared spectra alone; and A1u + A2g, seen in neither.", "Only a few kinds of bond are examined in naming a mode's motion, so it may also stretch others.", "The lines are at their harmonic, transverse frequencies, and a negative one is imaginary. Stability away from Γ wasn't calculated. Intensities are areas, averaged over directions and for a mole of the formula as it's written. A relative one has the largest as 100, and is null where symmetry forbids the line. Brackets give the direction of the field that is absorbed. Only the main shares of the kinetic energy are given.", "The values leave out spin–orbit coupling.", "The remaining notes are on the crystal's structure and ground state.", "A real form can lie above another if it is made at high pressure or temperature. DFT can also misrank two forms, as r²SCAN puts rutile above anatase, and hcp Co above bcc.", "In a wide-gap oxide of Ti, V, Nb, Ta, Mo or W, the gap in r²SCAN is typically 0 to 15% below the measured edge of absorption, by our tests.", "With spin–orbit coupling a gap in r²SCAN is usually too narrow, so it needn't be nearer the real one than the gap without."], "caution": "Some of these results are doubtful; see the notes after them.", "values": {"infrared_active_lines": 13, "strongest_line_cm-1": null, "as_calculated_for_the_unstable_structure": {"strongest_line_cm-1": 798, "its_intensity_km_per_mol": 2351, "total_intensity_km_per_mol": 4274, "highest_polar_longitudinal_frequency_cm-1": 942, "lines": [{"frequency_cm-1": -72, "symmetry": "A1u", "relative_intensity": null, "raman_active": false, "kinetic_energy": "O 100%", "motion": "turns WO₄ groups"}, {"frequency_cm-1": -69, "symmetry": "A2g", "relative_intensity": null, "raman_active": false, "kinetic_energy": "O 100%", "motion": "turns WO₄ groups"}, {"frequency_cm-1": -32, "symmetry": "Eu (⊥ c)", "relative_intensity": 1, "raman_active": false, "kinetic_energy": "Tl 59%, O 35%"}, {"frequency_cm-1": 12, "symmetry": "Eg", "relative_intensity": null, "raman_active": true, "kinetic_energy": "Tl 94%"}, {"frequency_cm-1": 29, "symmetry": "A2u (∥ c)", "relative_intensity": 2, "raman_active": false, "kinetic_energy": "Tl 82%"}, {"frequency_cm-1": 31, "symmetry": "Eu (⊥ c)", "relative_intensity": 3, "raman_active": false, "kinetic_energy": "Tl 65%, O 20%, W 15%"}, {"frequency_cm-1": 48, "symmetry": "Eg", "relative_intensity": null, "raman_active": true, "kinetic_energy": "W 67%, O 28%", "motion": "shifts WO₄ groups"}, {"frequency_cm-1": 57, "symmetry": "Eu (⊥ c)", "relative_intensity": 3, "raman_active": false, "kinetic_energy": "Tl 68%, W 18%"}, {"frequency_cm-1": 64, "symmetry": "A1g", "relative_intensity": null, "raman_active": true, "kinetic_energy": "Tl 74%, W 22%"}, {"frequency_cm-1": 67, "symmetry": "A2u (∥ c)", "relative_intensity": 0, "raman_active": false, "kinetic_energy": "Tl 100%"}, {"frequency_cm-1": 68, "symmetry": "Eu (⊥ c)", "relative_intensity": 0, "raman_active": false, "kinetic_energy": "O 53%, Tl 46%", "motion": "stretches Tl–O"}, {"frequency_cm-1": 94, "symmetry": "Eg", "relative_intensity": null, "raman_active": true, "kinetic_energy": "O 95%", "motion": "turns WO₄ groups"}, {"frequency_cm-1": 98, "symmetry": "A2u (∥ c)", "relative_intensity": 4, "raman_active": false, "kinetic_energy": "Tl 56%, W 32%"}, {"frequency_cm-1": 104, "symmetry": "A1g", "relative_intensity": null, "raman_active": true, "kinetic_energy": "W 56%, Tl 25%, O 18%", "motion": "shifts WO₄ groups"}, {"frequency_cm-1": 259, "symmetry": "Eu (⊥ c)", "relative_intensity": 4, "raman_active": false, "kinetic_energy": "O 82%, W 18%", "motion": "bends WO₄ groups"}, {"frequency_cm-1": 294, "symmetry": "Eg", "relative_intensity": null, "raman_active": true, "kinetic_energy": "O 85%", "motion": "bends WO₄ groups"}, {"frequency_cm-1": 300, "symmetry": "Eu (⊥ c)", "relative_intensity": 0, "raman_active": false, "kinetic_energy": "O 99%", "motion": "bends WO₄ groups"}, {"frequency_cm-1": 302, "symmetry": "Eg", "relative_intensity": null, "raman_active": true, "kinetic_energy": "O 100%", "motion": "bends WO₄ groups"}, {"frequency_cm-1": 304, "symmetry": "A2u (∥ c)", "relative_intensity": 4, "raman_active": false, "kinetic_energy": "O 85%, W 15%", "motion": "bends WO₄ groups"}, {"frequency_cm-1": 337, "symmetry": "A1g", "relative_intensity": null, "raman_active": true, "kinetic_energy": "O 90%", "motion": "bends WO₄ groups"}, {"frequency_cm-1": 798, "symmetry": "Eu (⊥ c)", "relative_intensity": 100, "raman_active": false, "kinetic_energy": "O 88%", "motion": "stretches W–O antisymmetrically"}, {"frequency_cm-1": 810, "symmetry": "A1g", "relative_intensity": null, "raman_active": true, "kinetic_energy": "O 88%", "motion": "stretches W–O antisymmetrically"}, {"frequency_cm-1": 815, "symmetry": "Eg", "relative_intensity": null, "raman_active": true, "kinetic_energy": "O 88%", "motion": "stretches W–O antisymmetrically"}, {"frequency_cm-1": 821, "symmetry": "A2u (∥ c)", "relative_intensity": 59, "raman_active": false, "kinetic_energy": "O 89%", "motion": "stretches W–O antisymmetrically"}, {"frequency_cm-1": 940, "symmetry": "A2u (∥ c)", "relative_intensity": 0, "raman_active": false, "kinetic_energy": "O 100%", "motion": "stretches W–O symmetrically"}, {"frequency_cm-1": 944, "symmetry": "A1g", "relative_intensity": null, "raman_active": true, "kinetic_energy": "O 100%", "motion": "stretches W–O symmetrically"}]}}, "structure": {"cell": {"a": 6.226, "c": 8.34}, "sites": [["Tl", "1a", 0, 0, 0], ["Tl", "1b", 0, 0, 0.5], ["Tl", "2d", "1/3", "2/3", 0.1805], ["W", "2d", "1/3", "2/3", 0.6826], ["O", "2d", "1/3", "2/3", 0.4683], ["O", "6i", 0.1786, 0.8214, 0.7566]], "relaxed_in": "r²SCAN", "starting_structure": "a calculated one from the Materials Project"}, "ground_state": {"method": "r²SCAN", "program": "dft", "energy_above_hull_meV_per_atom": 10, "magnetic_order": "none"}, "notes_on_the_results": {"notes": ["No line or strength counts as a value, since the structure is unstable.", "The Born charges, as means over directions and each element's atoms, are 1.91 for Tl, 3.83 for W and −1.91 for O. A line's dipole needn't follow from the mean Born charges, since their principal values run from 1.65 to 2.96 for Tl and from −4.11 to −0.75 for O.", "An imaginary frequency means that in r²SCAN the crystal would distort along that vibration. Moving the atoms along the vibration at 72i cm⁻¹ would lower the space group to P321.", "The remaining notes are on the crystal's structure and ground state.", "The crystal lies 10 meV per atom above another structure of this formula, one built by analogy with a form of Tl₂MoO₄, in space group C2."]}, "run_times": {"this_property": ["r²SCAN DFPT Γ-point phonons, permittivity and Born charges with their ground state (14 atoms, 36 k-points, further k-points of its own for the field's response): 51 s on 4 vCPUs (AMD EPYC 9R45)."]}}